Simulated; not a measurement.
{"formula": "CsRb2Pb2Br7", "space_group": "C2/m", "property": "band gap", "method": {"name": "HSE06, without phonons or spin–orbit coupling, but for the values that name the coupling", "program": "dft", "known_error": "In our tests on ten halides of Tl or Pb, HSE06 without spin–orbit coupling missed the measured gap by 0.3 eV on average, either way."}, "notes": ["The change that spin–orbit coupling makes to the gap is from HSE06 made self-consistent with it.", "If this is a halide perovskite, its gap with the coupling is far too narrow: in our tests by 0.5 eV with germanium, and in static cubic cells by 1.1 to 2.1 with tin and 1.5 with lead.", "Coordinates of k are in the reciprocal axes of the conventional cell."], "structure": {"cell": {"a": 8.324, "b": 8.286, "c": 14.802, "beta": 105.02}, "sites": [["Cs", "2a", 0, 0, 0], ["Rb", "4i", 0.1355, 0, 0.3551], ["Pb", "4i", 0.4057, 0, 0.7897], ["Br", "2b", 0, 0.5, 0], ["Br", "4i", 0.2737, 0, 0.5871], ["Br", "8j", 0.1689, 0.2562, 0.8019]], "relaxed_in": "r²SCAN+rVV10", "starting_structure": "a calculated one from the Alexandria database"}, "values": {"band_gap_eV": 2.6, "gap_type": "direct", "valence_top_at": "zone-boundary point k = (0, 1, 0)", "conduction_bottom_at": "zone-boundary point k = (0, 1, 0)", "least_direct_gap_eV": 2.6, "band_gap_with_spin_orbit_eV": 1.62, "least_direct_gap_with_spin_orbit_eV": 1.62}, "ground_state": {"method": "r²SCAN+rVV10", "program": "dft", "energy_above_hull_meV_per_atom": 53, "band_gap_eV": 2.32, "band_gap_with_spin_orbit_eV": 1.36, "magnetic_order": "none"}, "notes_on_the_results": {"notes": ["The conduction bands are as low at the zone-boundary point k = (1, 0, −0.5), to within 0.01 eV."]}, "run_times": {"this_property": ["HSE06 single point with band energies (12 atoms, 30 k-points, bands at 2 k-points): 14 s on 32 vCPUs (AMD EPYC).", "HSE06 single point with band energies (12 atoms, 9 k-points, bands at 2 k-points): 9 s on 16 vCPUs (AMD EPYC).", "HSE06+SOC single point with band energies (12 atoms, 9 k-points, bands at 2 k-points): 48 s on 16 vCPUs (AMD EPYC).", "Together these used 23 vCPU-minutes."]}}